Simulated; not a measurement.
{"material": "amorphous Ge₁₄Te₄₆Se₄₀", "family": "selector and phase-change alloys", "design": {"base": "Te", "second": "Ge", "second_percent": 14, "third": "Se", "third_percent": 40, "fourth": null, "fourth_percent": 0}, "nominal_atomic_percent": {"Ge": 14.0, "Se": 40.0, "Te": 46.0}, "method": "One cell of this glass, which learned potentials quenched from the melt and DFT then relaxed. One cell's values scatter about the glass's. The melts were cooled under a load, which was chosen to bring six trial glasses near their measured densities. So fast a quench leaves more disorder than a real glass has, and the composition may really crystallise or unmix. The cells were relaxed in r²SCAN+rVV10 at one k-point, without spin, first by VASP and then more tightly by our DFT code, which moved this cell's atoms by up to 0.06 Å. The density, the neighbours, the spectrum and HSE06's levels are our DFT code's, of the cells as it left them. The moduli, the formation energy and any dielectric constant are VASP's, of the cells as VASP had left them. A cell counts as relaxed if no force is over 0.15 eV/Å. A learned potential proposes how the ions follow a strain or a field, and directions in which it slides are pinned. That can leave one cell's modulus a fifth too high. The moduli are Voigt's averages, an upper bound. Neighbours are counted within 0.4 Å of the sum of their covalent radii but not across four-membered rings, and their means are over the atoms. The mean bond length averages each kind of bond's median. The formation energy is from the elements' crystals and molecules, whose runs had their own cutoff and k-meshes, with no correction. The electrons' responses are plain r²SCAN's. The spectrum is our DFT code's, of independent electrons on a 2×2×2 mesh, with the empty bands raised by HSE06's shift. Tauc's line is fitted where α is 100,000 to 400,000 per cm. The index is at 1550 nm, from that spectrum alone. The index leaves out the defects' absorption, below the Tauc gap or under 0.25 eV in r²SCAN. From that cut up to the foot of the range of Tauc's fit, or to 0.2 eV above the cut if that is higher, ε₂ is capped by a curve of Tauc's form, (1 − cut/E)², which is scaled to meet the spectrum there, so that ε₂ falls to zero with no step. That shape is a choice. The cut, and the share of ε₂ that the cap keeps, are the whole glass's. A nearly gapless cell's index can be a fifth from the others'. In plain r²SCAN this cell's gap is 0.28 eV at Γ, but 0.03 eV on the spectrum's mesh, so a gap at Γ overstates its band gap.", "check_against_measurements": {"summary": "Against measurements on chalcogenide films and glasses, this method's mean error, and its root-mean-square error in a change, were: density 3% low and 4% (32 cases, and 1 with no value); Young's modulus 14% low and 20% (32 cases); index 7% high and 11% (18 cases); dielectric constant κ 4% high and 24% (8 cases, and 2 with no value); Tauc gap 22% low and 29% (27 cases). Over amorphous materials of all sorts, they were 1% high and 2% for 50 bond lengths, and 1% high and 13% for 53 coordination numbers. Between like materials the Tauc gap did no better than predicting no change. There were too few cases to judge dielectric constant κ. No formation energy or thermal conductivity was compared. The check didn't have the cap on the spectrum, or our DFT code's relaxation, spectra and levels, so the errors with those are untested.", "properties": {"density": {"bar": "met", "least_change_taken_as_resolved": "10%"}, "Young's modulus": {"bar": "missed, with an error in a change of 20%, against a bar of 13% and 44% for predicting no change", "least_change_taken_as_resolved": "22%"}, "refractive index": {"bar": "missed, with an error in a change of 11%, against a bar of 3.5% and 22% for predicting no change", "least_change_taken_as_resolved": "13%"}, "mean bond length": {"bar": "missed, with an error in a change of 2.7% among films, against a bar of 2% and 22% for predicting no change", "least_change_taken_as_resolved": "4%"}, "mean coordination number": {"bar": "missed, with an error in a change of 13% (15% among films), against a bar of 10% and 69% for predicting no change", "least_change_taken_as_resolved": "17%"}}, "failed": {"Tauc gap, between like materials": "an error in a change of 29%, against a bar of 9% and 24% for predicting no change"}}, "atoms_in_the_cell": {"Ge": 14, "Se": 40, "Te": 46}, "density_g_per_cm3": 5.021, "youngs_modulus_gpa": null, "mean_coordination": 2.38, "mean_bond_length_angstrom": 2.57, "formation_energy_ev_per_atom": -0.018, "refractive_index": 3.609, "bulk_modulus_gpa": null, "shear_modulus_gpa": null, "hse06_gap_between_levels_at_gamma_ev": 0.442, "failures": ["It gave no response to a field. As VASP had left it, its ε∞ was very uneven or far too large, as a level in the gap can make it, and is left out."], "structure_from_the_learned_potential": {"cubic_cell_side_angstrom": 14.924, "positions_angstrom": {"Ge": [[8.591, 6.599, 12.312], [4.456, 10.022, 2.411], [3.039, 12.716, 0.366], [2.729, 2.896, 5.937], [0.838, 3.241, 14.185], [1.851, 7.467, 2.266], [2.752, 6.983, 9.561], [8.374, 9.732, 12.128], [6.332, 11.293, 14.459], [4.319, 6.215, 6.992], [9.619, 9.597, 7.006], [2.01, 6.428, 14.29], [9.72, 12.613, 13.805], [4.168, 1.084, 8.868]], "Se": [[1.996, 11.734, 13.391], [3.63, 8.189, 3.668], [2.88, 5.181, 5.354], [6.363, 10.996, 12.112], [2.556, 5.343, 1.427], [7.394, 10.13, 7.776], [8.297, 14.337, 12.948], [10.197, 11.254, 11.895], [5.992, 1.356, 10.41], [3.776, 13.733, 8.368], [10.118, 7.322, 6.974], [14.685, 7.285, 3.433], [5.288, 13.362, 0.042], [14.841, 3.05, 1.479], [0.16, 5.355, 13.246], [4.373, 14.089, 4.632], [2.502, 1.794, 3.848], [14.843, 1.52, 12.829], [3.887, 6.555, 12.816], [11.87, 8.321, 12.962], [9.873, 10.206, 4.711], [10.697, 5.462, 12.256], [6.323, 6.938, 6.02], [2.559, 11.413, 2.312], [6.306, 10.776, 3.698], [11.649, 13.347, 14.893], [3.127, 8.228, 7.58], [11.124, 10.758, 8.48], [5.208, 9.344, 0.286], [3.083, 8.339, 11.512], [1.984, 14.79, 0.835], [11.019, 14.184, 10.514], [8.552, 8.255, 14.014], [8.498, 11.326, 0.522], [7.945, 3.713, 2.077], [8.352, 8.083, 10.422], [1.524, 8.613, 0.205], [4.81, 2.255, 6.913], [0.686, 2.603, 7.223], [3.196, 3.05, 14.076]], "Te": [[2.125, 2.019, 10.196], [0.877, 10.305, 8.922], [7.189, 0.343, 3.754], [11.151, 2.052, 3.057], [13.98, 9.76, 3.344], [9.348, 14.811, 1.844], [4.848, 11.841, 5.54], [14.429, 9.881, 6.533], [9.93, 12.751, 4.958], [8.278, 4.286, 8.323], [1.522, 14.52, 4.87], [7.189, 5.935, 1.114], [7.477, 4.631, 5.657], [9.466, 2.003, 5.552], [12.683, 0.651, 9.145], [10.249, 13.241, 8.155], [9.37, 3.37, 11.39], [4.59, 5.17, 9.346], [14.038, 11.641, 10.596], [7.854, 1.547, 8.628], [13.856, 8.398, 11.35], [8.175, 7.713, 2.975], [11.858, 9.649, 1.51], [6.976, 4.596, 12.496], [8.648, 1.407, 14.558], [0.4, 14.137, 10.141], [12.845, 4.137, 4.279], [14.194, 1.122, 5.659], [13.915, 6.59, 7.565], [5.751, 2.367, 2.615], [11.459, 3.728, 6.635], [12.302, 3.193, 10.173], [0.554, 5.496, 9.48], [3.018, 13.033, 10.77], [12.973, 7.493, 0.214], [12.409, 2.331, 13.019], [14.914, 13.349, 1.506], [3.26, 0.885, 12.481], [14.124, 12.717, 6.394], [7.315, 12.585, 7.162], [11.165, 5.41, 0.954], [14.3, 12.331, 13.885], [10.689, 6.282, 3.477], [11.882, 7.733, 9.151], [13.009, 1.367, 0.867], [12.635, 13.048, 4.072]]}}, "structure_relaxed_by_dft": {"cubic_cell_side_angstrom": 14.921, "positions_angstrom": {"Ge": [[8.498, 6.568, 12.268], [4.401, 10.105, 2.387], [3.028, 12.794, 0.359], [2.664, 2.901, 5.949], [0.938, 3.226, 14.096], [1.881, 7.459, 2.272], [2.646, 7.006, 9.561], [8.292, 9.696, 12.114], [6.314, 11.346, 14.45], [4.209, 6.225, 6.979], [9.586, 9.495, 7.073], [2.101, 6.438, 14.285], [9.735, 12.523, 13.81], [4.234, 1.109, 8.805]], "Se": [[2.012, 11.792, 13.379], [3.605, 8.283, 3.673], [2.817, 5.182, 5.317], [6.344, 11.068, 12.102], [2.65, 5.35, 1.42], [7.397, 10.178, 7.824], [8.288, 14.293, 13.054], [10.166, 11.167, 11.883], [6.124, 1.263, 10.278], [3.833, 13.748, 8.296], [9.997, 7.211, 7.036], [14.746, 7.217, 3.471], [5.286, 13.426, 0.033], [14.841, 3.116, 1.379], [0.291, 5.367, 13.182], [4.358, 14.135, 4.41], [2.347, 1.812, 3.886], [0.006, 1.525, 12.736], [3.965, 6.7, 12.809], [11.865, 8.224, 13.05], [9.921, 10.063, 4.771], [10.617, 5.427, 12.213], [6.225, 6.984, 6.065], [2.507, 11.506, 2.296], [6.26, 10.875, 3.645], [11.645, 13.197, 0.039], [3.008, 8.237, 7.566], [11.154, 10.535, 8.562], [5.124, 9.427, 0.246], [2.93, 8.374, 11.528], [1.993, 14.894, 0.821], [10.808, 14.168, 10.481], [8.464, 8.21, 13.991], [8.47, 11.289, 0.515], [7.973, 3.779, 2.101], [8.158, 8.061, 10.402], [1.507, 8.597, 0.211], [4.798, 2.319, 6.854], [0.699, 2.586, 7.327], [3.298, 3.015, 14.078]], "Te": [[2.215, 2.011, 10.175], [0.787, 10.221, 8.968], [7.333, 0.488, 3.787], [11.467, 2.064, 3.305], [14.097, 9.711, 3.536], [9.477, 14.78, 1.934], [4.843, 11.948, 5.492], [14.245, 9.796, 6.575], [10.131, 12.588, 4.899], [8.276, 4.318, 8.245], [1.659, 14.484, 4.968], [7.145, 5.943, 1.034], [7.387, 4.725, 5.608], [9.518, 2.209, 5.5], [12.52, 0.553, 9.063], [10.264, 13.112, 8.129], [9.316, 3.313, 11.376], [4.528, 5.234, 9.365], [14.05, 11.687, 10.643], [7.887, 1.55, 8.447], [13.735, 8.442, 11.31], [8.085, 7.75, 2.907], [12.091, 9.615, 1.48], [6.937, 4.514, 12.488], [8.876, 1.319, 14.612], [0.428, 14.128, 10.077], [12.941, 4.2, 4.5], [14.195, 0.945, 5.924], [13.82, 6.58, 7.599], [5.878, 2.272, 2.357], [11.338, 3.958, 6.813], [12.286, 3.132, 10.021], [0.476, 5.483, 9.477], [3.039, 13.086, 10.682], [13.016, 7.328, 0.32], [12.486, 2.3, 12.859], [14.83, 13.586, 1.409], [3.367, 0.873, 12.433], [14.187, 12.696, 6.593], [7.433, 12.637, 7.183], [11.046, 5.416, 0.992], [14.318, 12.336, 13.843], [10.486, 6.304, 3.484], [11.793, 7.722, 9.256], [13.034, 1.422, 0.81], [12.834, 12.895, 4.175]]}}, "structure_as_vasp_had_left_it": {"cubic_cell_side_angstrom": 14.928, "positions_angstrom": {"Ge": [[8.48, 6.567, 12.261], [4.4, 10.11, 2.387], [3.032, 12.803, 0.357], [2.657, 2.905, 5.955], [0.956, 3.224, 14.1], [1.888, 7.457, 2.276], [2.651, 7.015, 9.571], [8.274, 9.701, 12.109], [6.314, 11.354, 14.456], [4.212, 6.229, 6.991], [9.578, 9.494, 7.081], [2.127, 6.44, 14.294], [9.738, 12.522, 13.811], [4.224, 1.1, 8.801]], "Se": [[2.017, 11.802, 13.38], [3.598, 8.297, 3.687], [2.783, 5.198, 5.351], [6.333, 11.085, 12.104], [2.673, 5.351, 1.423], [7.385, 10.187, 7.821], [8.29, 14.3, 13.069], [10.158, 11.166, 11.877], [6.111, 1.251, 10.283], [3.821, 13.746, 8.29], [9.992, 7.205, 7.044], [14.752, 7.21, 3.463], [5.292, 13.438, 0.041], [14.856, 3.114, 1.376], [0.319, 5.369, 13.184], [4.359, 14.148, 4.354], [2.338, 1.834, 3.881], [0.018, 1.521, 12.743], [3.992, 6.715, 12.815], [11.858, 8.246, 13.059], [9.916, 10.067, 4.778], [10.609, 5.438, 12.211], [6.229, 6.976, 6.061], [2.502, 11.511, 2.289], [6.263, 10.884, 3.641], [11.651, 13.193, 0.039], [3.028, 8.253, 7.58], [11.157, 10.518, 8.573], [5.121, 9.432, 0.242], [2.941, 8.383, 11.54], [1.998, 14.908, 0.817], [10.825, 14.167, 10.501], [8.45, 8.209, 13.988], [8.474, 11.282, 0.508], [7.983, 3.79, 2.093], [8.12, 8.062, 10.397], [1.524, 8.599, 0.211], [4.796, 2.316, 6.851], [0.691, 2.576, 7.332], [3.317, 3.011, 14.081]], "Te": [[2.202, 2.007, 10.17], [0.785, 10.224, 8.978], [7.345, 0.512, 3.797], [11.484, 2.068, 3.32], [14.113, 9.711, 3.546], [9.487, 14.782, 1.946], [4.844, 11.977, 5.477], [14.253, 9.804, 6.579], [10.13, 12.595, 4.926], [8.276, 4.307, 8.256], [1.676, 14.501, 4.951], [7.164, 5.958, 1.022], [7.397, 4.714, 5.611], [9.536, 2.213, 5.515], [12.512, 0.555, 9.06], [10.269, 13.115, 8.142], [9.327, 3.309, 11.379], [4.534, 5.238, 9.382], [14.046, 11.686, 10.657], [7.884, 1.532, 8.458], [13.734, 8.446, 11.32], [8.099, 7.765, 2.904], [12.097, 9.626, 1.488], [6.929, 4.504, 12.486], [8.897, 1.317, 14.623], [0.411, 14.136, 10.07], [12.952, 4.216, 4.517], [14.19, 0.929, 5.927], [13.828, 6.589, 7.599], [5.892, 2.272, 2.33], [11.354, 3.962, 6.841], [12.295, 3.139, 10.037], [0.475, 5.487, 9.481], [3.03, 13.089, 10.688], [13.033, 7.346, 0.314], [12.498, 2.288, 12.869], [14.841, 13.602, 1.419], [3.371, 0.861, 12.426], [14.197, 12.72, 6.601], [7.438, 12.654, 7.193], [11.078, 5.415, 1.006], [14.324, 12.347, 13.852], [10.502, 6.314, 3.492], [11.786, 7.722, 9.262], [13.053, 1.413, 0.813], [12.839, 12.889, 4.172]]}}, "notes_on_the_results": {"why_null": "Values of youngs_modulus_gpa, bulk_modulus_gpa and shear_modulus_gpa that aren't known to be sound are left out."}, "run_times": ["melt and quench on a learned NEP in LAMMPS, and an anneal on PET-MAD-S 1.6, 6 runs (100 atoms): 646 to 1,475 s each on 4 vCPUs (AMD EPYC, Intel Xeon).", "r²SCAN+rVV10 relaxation in our DFT code, 6 runs (100 atoms): 146 to 352 s each on 8 vCPUs (AMD EPYC).", "r²SCAN optical spectrum and HSE06 levels in our DFT code, 6 runs (100 atoms): 116 to 274 s each on 16 vCPUs (AMD EPYC, Intel Xeon)."]}